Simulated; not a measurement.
{"formula": "Zr2Mn3Ru", "space_group": "P6_3/mmc", "property": "electric field gradients and quadrupole couplings", "method": {"name": "r²SCAN", "program": "dft", "known_error": "In our tests on 74 crystals, none a known magnet or with a U, 83 quadrupole couplings lay typically 10% from the measured ones, but small ones can be far off, and in four salts with nearly degenerate d orbitals Fe's Mössbauer splittings were mostly 1.6 to 3 times too large."}, "notes": ["The gradients are for atoms at rest. Vzz is the tensor's principal value of largest size. A coupling is the size of eQVzz/h, for the isotope's tabulated quadrupole moment Q (Stone, IAEA, INDC(NDS)-0833, 2021).", "The remaining notes are on the crystal's structure and ground state.", "A non-collinear magnetic order, of which none was calculated, may be lower.", "r²SCAN can give a metal moments that are too large, or that the real one lacks, and can choose the wrong order.", "r²SCAN's large moments on Mn made several metals' volumes over 5% too large in our tests."], "caution": "Some of these results are doubtful; see the notes after them.", "values": {"sites": {"Zr": {"Vzz_1e21_V_per_m2": -2.47, "asymmetry": 0.17, "isotope": "91Zr", "quadrupole_coupling_size_MHz": 10.5, "highest_NQR_line_MHz": 3.14}, "Mn": {"Vzz_1e21_V_per_m2": 2.34, "asymmetry": 0.56, "Vzz_axis": "at right angles to c", "isotope": "55Mn", "quadrupole_coupling_size_MHz": 18.6, "highest_NQR_line_MHz": 5.3}, "Ru": {"Vzz_1e21_V_per_m2": -1.62, "asymmetry": 0.09, "isotope": "101Ru", "quadrupole_coupling_size_MHz": 18.0, "highest_NQR_line_MHz": 5.39}}}, "structure": {"cell": {"a": 5.131, "c": 8.559}, "sites": [["Zr", "4f", "1/3", "2/3", 0.0617], ["Mn", "6h", 0.8316, 0.6632, 0.25], ["Ru", "2a", 0, 0, 0]], "relaxed_in": "r²SCAN", "starting_structure": "a guess, made by putting other elements into another crystal's structure, and relaxing or resizing it with learned potentials"}, "ground_state": {"method": "r²SCAN", "program": "dft", "energy_above_hull_meV_per_atom": 43, "magnetic_order": "antiferromagnetic"}, "notes_on_the_results": {"notes": ["By Löwdin's projections, Mn's d orbitals hold 5.66 electrons, and dxy + dx²−y² − (dxz + dyz)/2 − dz² is +0.03, with z along the axis of Vzz. These counts move charge from anions to cations, so they compare only between sites with like neighbours, and to about 0.03 electron. A positive imbalance makes Vzz more positive, but uneven p orbitals, which aren't counted, often outweigh it.", "At Zr and Ru, a coarser mesh of k-points may change the gradient by up to a quarter, or by 0.04 × 10²¹ V/m² where it is small.", "The gradients are those of the magnetic state, whose order, uneven filling of the orbitals or slight distortion can give a site a gradient or an asymmetry that the structure's symmetry forbids. Where it makes a site's atoms differ, the largest is given. Vzz runs from +1.73 to +2.34 at Mn. An NQR line leaves out the hyperfine field of that order, which would split it.", "The remaining notes are on the crystal's structure and ground state.", "In its magnetic order, a distortion strains the crystal by up to 0.9% and shifts atoms by up to 0.09 Å, which is averaged out in the structure that is given."]}, "run_times": {"this_property": ["r²SCAN single point with electric field gradients, 2 runs (24 atoms, spin-polarised): 82 s (224 k-points) and 2.8 min (480 k-points) on 16 vCPUs (AMD EPYC).", "r²SCAN single point (24 atoms, 300 k-points, spin-polarised): 2.7 min on 16 vCPUs (AMD EPYC).", "Together these used 1.8 vCPU-hours."]}}